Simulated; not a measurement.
{"property": "adsorption energy", "adsorbate": "AsH3", "adsorbate_name": "arsine", "adsorbate_formula": "H3As", "surface": "bare Cu(100)", "series": ["Adsorption of the hydrides of Ge, As, Se and Br on bare Cu(100), changing the element", "Adsorption of the hydrides of group 15 on bare Cu(100), changing the element"], "definition": "The energy of the slab with one adsorbate, less those of the relaxed clean slab and the free adsorbate, so that a negative one means binding. It has no zero-point, thermal or spin–orbit term.", "method": "Plane-wave PAW DFT, with a dipole correction and Gaussian smearing of 0.2 eV, extrapolated to none. r²SCAN+rVV10 relaxed the slabs at a cutoff of 570 eV with a shifted 2×2 mesh, and their energies are single points with a shifted 4×4 mesh. rev-vdW-DF2, vdW-DF2 and RPBE each relaxed the lowest structure and its references again, with no search of its own (so a looser form may be lower in it) and with the slab scaled to its own lattice, at 510 eV (570 for vdW-DF2). The free adsorbate is in a box, at Γ with 0.01 eV of smearing. The DFT code's cutoffs are the middle of a smooth edge, and its single points have its search for lower electronic states. The slab's runs have no spin.", "slab": "The slab was cut from the bulk crystal, with 4 atomic layers. The lowest 2 are held at the bulk's places. Its cell has 64 Cu, and one adsorbate on one side, which is 0.99 per nm².", "search": "The learned potential PET-MAD with D3 and another learned potential proposed poses from 208 starts and 48 further moves. DFT took a few steps in 10 trials, and went on to relax 4. The search was for the whole molecule, and didn't look for its reactions, whose products may lie much lower. Starts were put in contact, so a barrier may lie between the gas and a structure here.", "known_errors": "Against 16 measured energies of NH₃ and small organic molecules on Cu, Ag, Au and Pt, r²SCAN+rVV10 failed our check. It missed them by 0.22 eV on average (31% of their mean), always binding too strongly, and changes between like cases by 0.22 eV (42%). The other methods' errors in the energies were 11% in rev-vdW-DF2, 34% in vdW-DF2 and 55% in RPBE (4 cases). None of those adsorbates had As. Against the RPA on its own structures, on Cu, Ru, Mo and TiN, r²SCAN+rVV10 bound molecules more strongly by 0.42 eV on average (44%, in 38 cases), and atoms and radicals by 0.45 eV (12%, in 17). rev-vdW-DF2 did so by 21% and 13%. In 70 random cases, two searches that were at least as thorough as this one differed by over 0.05 eV in five (by up to 1.2 eV, or about 50%), and in a sixth only one of them found a minimum with the molecule whole. So a lower structure is missed in a few per cent or more. In 25 cases, 1.3 to 2 times the area moved the energy by 0.02 eV on average (1%), and 0.19 at most. On ten metallic faces two more held layers moved CO's and O's energies by 0.06 eV on average (2%), and by 0.13 at most.", "adsorption_energy_eV": {"r²SCAN+rVV10": -0.82, "rev-vdW-DF2": -0.63, "vdW-DF2": -0.35, "RPBE": -0.2}, "agreement": "The 4 functionals agree on the sign. They span 0.62 eV, or 76% of r²SCAN+rVV10's value.", "in_r²SCAN+rVV10": {"geometry": {"about": "A bond here is a distance within 0.4 Å of the sum of two covalent radii, or 0.3 Å with H.", "binding": "Its As is bonded to 1 Cu of the surface.", "bonds_to_the_surface": {"adsorbate As (which had bonds to 3 H) to surface Cu": {"ang": [2.37], "bond_index_ICOBI": [0.26]}}, "height_of_its_lowest_As_over_the_outermost_Cu_ang": 2.47, "its_most_changed_bonds_free_and_adsorbed_ang": {"As–H": [[1.516, 1.51], [1.516, 1.511], [1.516, 1.511]]}, "angles_free_and_adsorbed_deg": {"at its bonded As": [[91.4, 91.4, 91.5], [96.4, 96.4, 96.5]]}, "largest_move_in_the_slab_but_for_H_ang": {"Cu": 0.1}, "shortest_distance_to_its_periodic_images_ang": 7.87}, "parts_of_the_energy_eV": {"straining_the_slab": 0.03, "straining_the_adsorbate": 0.04, "joining_the_two_in_those_shapes": -0.89}, "rVV10's_term_within_the_whole_eV": -0.22, "bader_charges_e": {"net_on_the_adsorbate's_atoms": 0.11, "at_its_closest_bonds_before_and_after": {"adsorbate As (which had bonds to 3 H)": [0.75, 0.77], "surface Cu": [-0.02, 0.04]}}, "dipole_of_the_free_adsorbate_debye": 0.24, "work_function_clean_and_covered_eV": [4.66, 4.04], "d_band_centre_of_the_clean_site_from_the_fermi_level_eV": {"Cu": -2.5}, "vibrations": {"about": "Harmonic and unscaled. The slab is fixed but for atoms bonded to the adsorbate (unless 6.5 or more times as heavy as their partner), so some modes are partly the slab's. The zero-point change is with all of it fixed. The adsorbed list has only modes with over 12% of their kinetic energy on the adsorbate, so it may lack the As–Cu stretching against the surface, in which mostly the slab's lighter atom moves. Modes against the surface are rough, and those under 100 cm⁻¹ aren't listed.", "free_per_cm": [2204, 2204, 2187, 1021, 1020, 929], "adsorbed_per_cm": [2199, 2197, 2179, 988, 987, 885, 303, 302, 209], "change_of_zero_point_energy_on_adsorption_eV": 0.04}, "other_relaxed_structures": [{"binding": "Its As is bonded to 2 Cu of the surface; 1 of its H is bonded to 1 Cu of the surface.", "closest_bonds": ["adsorbate As (which had bonds to 3 H) to surface Cu, 2.38 Å", "adsorbate As (which had bonds to 3 H) to surface Cu, 2.67 Å"], "energy_from_the_same_zero_eV": -0.76}, {"binding": "2 of its H are each bonded to 1 Cu of the surface.", "closest_bonds": ["adsorbate H (which had bonds to 1 As) to surface Cu, 1.85 Å", "adsorbate H (which had bonds to 1 As) to surface Cu, 1.86 Å"], "energy_from_the_same_zero_eV": -0.56}], "structure": {"about": "In Å, from the slab's nearest atom, with z along the outward normal.", "cell_ang": [[10.07, 0.0, 0.0], [0.0, 10.07, 0.0], [0.0, 0.0, 22.0]], "adsorbate": ["As -0.04 -0.02 2.37", "H 0.79 0.95 3.17", "H -1.34 0.22 3.11", "H 0.36 -1.26 3.13"], "nearest_atoms_of_the_slab": ["Cu 0.00 0.00 0.00", "Cu -2.54 0.00 -0.11", "Cu 0.00 -2.54 -0.11", "Cu 0.00 2.54 -0.11", "Cu 2.54 0.00 -0.11", "Cu 2.52 2.52 -0.11", "Cu 2.52 -2.52 -0.11", "Cu -2.52 2.52 -0.11", "Cu -2.52 -2.52 -0.11", "Cu -1.25 -1.25 -1.83"]}}, "as_the_other_functionals_relaxed_it": {"rev-vdW-DF2": {"lattice_longer_by_percent": 1.3, "bond_from_its_As_to_Cu_ang": 2.41}, "vdW-DF2": {"lattice_longer_by_percent": 5.4, "bond_from_its_As_to_Cu_ang": 2.59}, "RPBE": {"lattice_longer_by_percent": 3.2, "bond_from_its_As_to_Cu_ang": 2.48}}, "orbital_levels_from_the_vacuum_eV": {"about": "An empty level within 1.2 eV of the vacuum is left out.", "r²SCAN+rVV10": {"free_adsorbate": {"highest_filled": -7.06}}}, "runs_below": "They are those on the slab with its adsorbate, and any that ran out of memory. The references' had like inputs, and are left out with their warnings. The first steps were stopped after six on purpose, which the DFT code can call a failure.", "run_times": ["relaxations with a learned potential, and not DFT (68 atoms): 13 s on one shared H100.", "search for poses with the learned potential PET-MAD-S 1.6.0 and D3 (68 atoms): 621 s on 16 vCPUs (Intel Xeon).", "r²SCAN+rVV10 first steps from several poses in the DFT code, 3 runs (68 atoms): 341 to 609 s each on 8 vCPUs (AMD EPYC).", "r²SCAN+rVV10 relaxation (68 atoms): 304 s on 8 vCPUs (Intel Xeon).", "r²SCAN+rVV10 forces at displaced structures, for vibrations, in the DFT code (68 atoms): 2,459 s on 8 vCPUs (Intel Xeon).", "r²SCAN+rVV10 single point, 3 runs (68 atoms): 170 to 1,251 s each on 16 vCPUs (AMD EPYC, Intel Xeon).", "rev-vdW-DF2 relaxation (68 atoms): 139 s on 8 vCPUs (Intel Xeon).", "rev-vdW-DF2 single point (68 atoms): 72 s on 16 vCPUs (AMD EPYC).", "vdW-DF2 relaxation (68 atoms): 406 s on 8 vCPUs (Intel Xeon).", "vdW-DF2 single point (68 atoms): 109 s on 16 vCPUs (AMD EPYC).", "RPBE relaxation (68 atoms): 95 s on 8 vCPUs (Intel Xeon).", "RPBE single point (68 atoms): 60 s on 16 vCPUs (AMD EPYC)."]}